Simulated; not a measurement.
{"formula": "Sc5Rh4Sn", "space_group": "P4/mmm", "property": "electric field gradients and quadrupole couplings", "method": {"name": "r²SCAN", "program": "dft", "known_error": "In our tests on 74 crystals, 83 quadrupole couplings of various elements lay typically 10% from the measured ones, and within 25% four times in five, though small ones can be far off."}, "notes": ["The gradients are for atoms at rest. Vzz is the tensor's principal value of largest size. A coupling is the size of eQVzz/h, for the isotope's tabulated quadrupole moment Q (Stone, IAEA, INDC(NDS)-0833, 2021). A site's number counts its element's sites in the structure's order.", "Spin–orbit coupling is left out, which can move the gradients at and beside Sn. In our tests it moved some heavy elements' by next to nothing, and Bi's in Bi₂Se₃ by over half."], "caution": "Some of these results are doubtful; see the notes after them.", "structure": {"cell": {"a": 3.174, "c": 17.725}, "sites": [["Sc", "1a", 0, 0, 0], ["Sc", "2g", 0, 0, 0.1845], ["Sc", "2g", 0, 0, 0.3703], ["Rh", "2h", 0.5, 0.5, 0.0922], ["Rh", "2h", 0.5, 0.5, 0.2787], ["Sn", "1d", 0.5, 0.5, 0.5]], "relaxed_in": "r²SCAN", "starting_structure": "a calculated one from the Alexandria database"}, "values": {"sites": {"Sc1": {"Vzz_1e21_V_per_m2": -0.91, "asymmetry": 0.0, "Vzz_axis": "along c", "isotope": "45Sc", "quadrupole_coupling_size_MHz": 4.86, "highest_NQR_line_MHz": 1.04}, "Sc2": {"Vzz_1e21_V_per_m2": -1.25, "asymmetry": 0.0, "Vzz_axis": "along c", "isotope": "45Sc", "quadrupole_coupling_size_MHz": 6.67, "highest_NQR_line_MHz": 1.43}, "Sc3": {"Vzz_1e21_V_per_m2": -0.57, "asymmetry": 0.0, "Vzz_axis": "along c", "isotope": "45Sc", "quadrupole_coupling_size_MHz": 3.03, "highest_NQR_line_MHz": 0.649}, "Rh1": {"Vzz_1e21_V_per_m2": 2.69, "asymmetry": 0.0}, "Rh2": {"Vzz_1e21_V_per_m2": 2.1, "asymmetry": 0.0}, "Sn": {"Vzz_1e21_V_per_m2": -17.3, "asymmetry": 0.0}}}, "ground_state": {"method": "r²SCAN", "program": "dft", "energy_above_hull_meV_per_atom": 39, "magnetic_order": "none"}, "notes_on_the_results": {"notes": ["At Rh1, Rh2 and Sn, a coarser mesh of k-points may change the gradient by up to a quarter, or by 0.04 × 10²¹ V/m² where it is small."]}, "run_times": {"this_property": ["r²SCAN single point with electric field gradients, 2 runs (10 atoms): 12 s (1,176 k-points) and 17 s (2,166 k-points) on 16 vCPUs (AMD EPYC)."]}}